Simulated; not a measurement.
{"formula": "CaAl2O4", "space_group": "P2_1/c", "property": "self-trapping of a carrier as a small polaron", "of": {"carrier": "electron"}, "method": {"name": "r²SCAN supercell at one k-point, searched from several distortions in PBEsol, with the carrier's self-interaction avoided by taking its energy from an orbital of the distorted, neutral cell and its forces from a run with a twentieth of it", "program": "VASP 6.6.1, with our DFT code for the permittivities", "known_error": "In 34 cases in oxides and halides, of which only three were free holes, it agreed with measurement on whether a carrier traps itself."}, "notes": ["Only a few of the crystal's bonds and sites were distorted, so a trap elsewhere isn't ruled out.", "The remaining notes are on the crystal's structure and ground state.", "The measured crystal that matches it was made under high pressure, and may be only metastable at normal pressure.", "A real form can lie above another if it is made at high pressure or temperature. DFT can also misrank two forms, as r²SCAN puts rutile above anatase, and hcp Co above bcc.", "The gap in r²SCAN is typically 20 to 30% too narrow, by our tests."], "caution": "The crystal's structure or ground state is in some doubt; see the notes after the results.", "structure": {"cell": {"a": 7.937, "b": 8.604, "c": 10.274, "beta": 94.99}, "sites": [["Ca", "4e", 0.0008, 0.2141, 0.128], ["Ca", "4e", 0.4653, 0.2413, 0.1461], ["Al", "4e", 0.1787, 0.5559, 0.1388], ["Al", "4e", 0.2255, 0.0591, 0.3682], ["Al", "4e", 0.2934, 0.6081, 0.6162], ["Al", "4e", 0.304, 0.0976, 0.8901], ["O", "4e", 0.0212, 0.5156, 0.8301], ["O", "4e", 0.151, 0.7424, 0.0726], ["O", "4e", 0.2147, 0.0654, 0.0393], ["O", "4e", 0.23, 0.2442, 0.2921], ["O", "4e", 0.2712, 0.0777, 0.5376], ["O", "4e", 0.2844, 0.5752, 0.2974], ["O", "4e", 0.3495, 0.5665, 0.7824], ["O", "4e", 0.4886, 0.6578, 0.5612]], "relaxed_in": "r²SCAN", "starting_structure": "a measured one from the Crystallography Open Database"}, "values": {"trapping_energy_eV": 0.0}, "ground_state": {"method": "r²SCAN", "program": "our DFT code", "energy_above_hull_meV_per_atom": 10, "magnetic_order": "none"}, "notes_on_the_results": {"notes": ["The supercell has 112 atoms, and its images lie 11.7 Å apart. In that cell, at one mean-value k-point, away from Γ, VASP relaxed five starting distortions with PBEsol, in which none bound the electron, and then the likeliest of them with r²SCAN. In r²SCAN, at that k-point, the undistorted cell's lowest empty orbital is 61% on O, 20% on Ca and 19% on Al, counting only what lies within spheres about the atoms, which would miss much of it if it is s-like.", "No self-trapped electron was found. From the likeliest starting structure it spread too far to count as localised in both functionals, even when the forces that it exerts on the atoms were artificially increased. So the trapping energy is given as 0. A large polaron, wider than the cell, isn't ruled out.", "A starting distortion around a single atom was calculated for Ca and Al, and for no other element. A lower state may have been missed, since the starting structures covered two of the four sites of Al.", "The remaining notes are on the crystal's structure and ground state.", "The crystal lies 10 meV per atom above another structure of this formula, one from the Materials Project in space group P2_1/m."]}, "run_times": {"this_property": ["Our DFT code, r²SCAN single point (56 atoms, 18 k-points): 10 s on 16 vCPUs (AMD EPYC).", "Our DFT code, r²SCAN DFPT Γ-point phonons, permittivity and Born charges with their ground state (56 atoms, 18 k-points, further k-points of its own for the field's response): 2.3 min on 16 vCPUs (AMD EPYC).", "pydefect, finite-size charge corrections: 3 s on 4 vCPUs (AMD EPYC)."]}}